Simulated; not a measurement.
{"formula": "Y3Au4Si4", "space_group": "Immm", "property": "Bader charges", "method": {"name": "r²SCAN, with Bader's analysis of the density", "program": "our DFT code", "known_error": "In our tests on over 100 crystals, our DFT code's and VASP's mean charges of an element differed by 0.01 e in the median, and by about 0.3 e at most, in perchlorates, where our DFT code's match a calculation with all the electrons."}, "notes": ["Sites are numbered by element in the order of the structure's list, and are given only where an element's atoms differ by 0.05 e or more.", "A Bader charge is not an oxidation state: in a salt it's usually smaller, and in an alloy it also counts how the atoms share the space.", "Our own script averages the atoms' charges, and gives any maximum of the density on a bond between two like atoms of a non-metal or metalloid to those atoms.", "Electrons between the atoms, as in an electride, count as an atom's unless the density has a maximum there.", "The values leave out spin–orbit coupling."], "caution": "The crystal's structure or ground state is in some doubt; see the notes after the results.", "values": {"mean_charges_e": {"Y": 1.72, "Au": -1.0, "Si": -0.29}, "charges_of_unlike_sites_e": {"Si1": -0.64, "Si2": 0.05}, "mean_basin_volumes_Å3": {"Y": 15.2, "Au": 22.6, "Si": 18.3}}, "structure": {"cell": {"a": 4.276, "b": 6.922, "c": 14.143}, "sites": [["Y", "2a", 0, 0, 0], ["Y", "4j", 0.5, 0, 0.3736], ["Au", "8l", 0, 0.2995, 0.3349], ["Si", "4h", 0, 0.1755, 0.5], ["Si", "4i", 0, 0, 0.2165]], "relaxed_in": "r²SCAN", "starting_structure": "a guess, made by putting other elements into another crystal's structure, and relaxing or resizing it with learned potentials"}, "ground_state": {"method": "r²SCAN", "program": "our DFT code", "energy_above_hull_meV_per_atom": 41, "magnetic_order": "none"}, "notes_on_the_results": {"notes": ["The remaining notes are on the crystal's structure and ground state.", "The crystal lies 41 meV per atom above another structure of this formula, one from OQMD in space group Immm too but with its atoms arranged differently."]}, "run_times": {"this_property": ["Our DFT code, r²SCAN single point with Bader charges (11 atoms, 432 k-points): 29 s on 4 vCPUs (AMD EPYC)."]}}